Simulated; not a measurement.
{"formula": "LaCuOTe", "space_group": "P4/nmm", "property": "relaxed structure and ground state", "method": {"name": "r²SCAN+D4", "program": "dft", "in_general": "The crystal is relaxed with density functional theory in a plane-wave PAW code, using r²SCAN+D4, with spin. That is r²SCAN, a meta-GGA functional, with the D4 correction for dispersion forces. DFT starts from a learned potential's guess (PET-MAD or PET-OMat) where that lies near the starting structure, and from the starting structure too where the guess goes far. A few collinear magnetic orders are tried wherever a moment survives, and the relaxation keeps the starting symmetry unless such an order lowers it. All this is at 0 K, for perfectly ordered crystals, without zero-point energy, spin–orbit coupling or a Hubbard U. D4 adds an attraction between pairs of atoms, whose strength goes by their elements, their numbers of neighbours and their estimated charges, and a term for triples. For many elements the pairs' strength can change abruptly with the number of neighbours, which put steps of up to 40 meV per atom in the energies of their measured crystals as we scaled the cells. Such steps turned up with Be, Na, Mg, K, Ca, Cr, Mn, Fe, Co, Ni, Rb, Sr, Tc, Ru, Pd, In, Sn, Cs, Ba, Eu, Re, Os, Tl and Pb, though seldom with some of them. Smaller ones, of up to about 7 meV per atom, also turned up with some of the other elements, most often Mo and W.", "caveats": ["Spin–orbit coupling, which is left out, may narrow this gap. In our tests on 257 tellurides, pooled over methods from PBE and r²SCAN to hybrids and G₀W₀, it took 0.2 eV off the gap in the median, and up to 0.6."]}, "values": {"volume_Å3_per_atom": 20.19, "density_g_per_cm3": 7.12, "formation_energy_eV_per_atom": -2.104, "band_gap_eV": 1.47, "least_direct_gap_eV": 1.47, "magnetic_order": "none"}, "structure": {"origin_choice": 2, "cell": {"a": 4.165, "c": 9.31}, "sites": [["La", "2c", 0.25, 0.25, 0.3729], ["Cu", "2a", 0.75, 0.25, 0], ["O", "2b", 0.75, 0.25, 0.5], ["Te", "2c", 0.25, 0.25, 0.826]], "relaxed_in": "r²SCAN+D4", "starting_structure": "a calculated one from the Materials Project", "before_relaxation": {"space_group": "P4/nmm", "origin_choice": 2, "cell": {"a": 4.183, "c": 9.385}, "sites": [["La", "2c", 0.25, 0.25, 0.3737], ["Cu", "2a", 0.75, 0.25, 0], ["O", "2b", 0.75, 0.25, 0.5], ["Te", "2c", 0.25, 0.25, 0.8244]]}}, "notes_on_the_results": {"notes": ["Relaxed LaCuOTe: space group P4/nmm, 8 atoms in the primitive cell, 20.19 Å³ per atom, 7.12 g/cm³", "Neighbours: La has 4 O at 2.40 Å and 4 Te at 3.48 Å [LaO₄Te₄ square antiprism; 1 more Te at 4.22 Å]. Cu has 4 Te at 2.64 Å and 4 Cu at 2.95 Å [CuTe₄ tetrahedron, angles 104 to 112°]. O has 4 La at 2.40 Å. Te has 4 Cu at 2.64 Å and 4 La at 3.48 Å. The shortest La–La distance is 3.78 Å.", "Formation energy: −2.104 eV per atom, from double hcp La (space group P6_3/mmc), fcc Cu (space group Fm-3m), O₂ molecules and trigonal Te (space group P3_121).", "Magnetism: no moments survive from a start with parallel spins.", "Band gap (r²SCAN+D4): 1.47 eV, direct, at Γ. Spin–orbit coupling, which is left out, may narrow this gap. In our tests on 257 tellurides, pooled over methods from PBE and r²SCAN to hybrids and G₀W₀, it took 0.2 eV off the gap in the median, and up to 0.6."]}, "run_times": {"this_calculation": ["r²SCAN+D4 single point, 2 runs (8 atoms): 7 s (64 k-points, spin-polarised) and 7 s (256 k-points) on 4 vCPUs (AMD EPYC).", "r²SCAN+D4 relaxation (8 atoms, 64 k-points, 6 steps): 8 s on 4 vCPUs (AMD EPYC).", "r²SCAN+D4 single point with band energies, 2 runs (8 atoms, 64 k-points): 4 s (bands at 3 k-points) and 8 s (bands at 58 k-points) on 4 vCPUs (AMD EPYC).", "Together these used 2.3 vCPU-minutes."]}}